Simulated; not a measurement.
{"formula": "Ga4SbAs3", "space_group": "P-43m", "property": "point defect", "of": {"defect": "Nd on Ga's site"}, "method": {"name": "HSE06 supercell at one k-point, with the atoms relaxed from where r²SCAN+rVV10 left them after a search in PBEsol, and corrected for its size, with r²SCAN+rVV10's changes of energy in a larger supercell of 96 atoms, with the 4f electrons of Nd held in the core, as many as Nd³⁺ has", "program": "VASP 6.6.1, with our DFT code for the band gap and the permittivities, and pydefect 0.10.1 for the correction", "known_error": "This sort of defect wasn't checked systematically, but donors' levels deeper than 0.1 eV were 0.3 eV from measured ones on average, and anion vacancies' 0.5 eV; any level at which the 4f shell of Nd gains or loses an electron is missing, and so is any charge that needs one; those tests had no larger supercell and no relaxation in the hybrid."}, "notes": ["Charges from +2 to −2 were calculated, in a supercell of 48 atoms whose images lie 10.0 Å apart. There, at one mean-value k-point, away from Γ, VASP relaxed 17 defect structures with PBEsol, and then, with r²SCAN+rVV10, the best at each charge that the defect held. A relaxation stops, often at its first step in the second functional, once it is predicted to gain under 4 meV more in the first or 8 meV in the second, and that gain is counted. One that runs out of steps may have up to 50 meV left. The size correction (after Kumagai and Oba) uses a static permittivity of 13.4, from our DFT code's perturbation theory with r²SCAN. That functional gives this crystal a direct gap of only 0.49 eV, so the permittivity is a rough one, from a coarse k-mesh that avoids the points of high symmetry.", "The 4f electrons of Nd are held in the core, so any band edge, level or trapping that they would bring is left out.", "An electron that might trap itself beside it wasn't sought. Only the nearest neighbours are listed, so longer bonds may be left out.", "The remaining notes are on the crystal's structure and ground state.", "With spin–orbit coupling a gap in r²SCAN+rVV10 is usually too narrow, so it needn't be nearer the real one than the gap without."], "caution": "The crystal's structure or ground state is in some doubt; see the notes after the results.", "structure": {"cell": {"a": 5.764}, "sites": [["Ga", "4e", 0.2584, 0.2584, 0.2584], ["Sb", "1a", 0, 0, 0], ["As", "3c", 0, 0.5, 0.5]], "relaxed_in": "r²SCAN+rVV10", "starting_structure": "an ordered model of a disordered alloy, made by putting other elements into a structure from the Materials Project or the Crystallography Open Database and relaxing it with the learned potential PET-OMat"}, "values": {"host_band_gap_eV": 0.84, "stable_charges": [0], "transition_levels": []}, "ground_state": {"method": "r²SCAN+rVV10", "program": "our DFT code", "energy_above_hull_meV_per_atom": 29, "magnetic_order": "none"}, "notes_on_the_results": {"notes": ["VASP then relaxed the perfect cell and five of the defect's structures in HSE06, on the same lattice but without dispersion forces. The perfect cell's atoms moved by up to 0.01 Å, which gained 0.00 eV, and the defect's structures were given the same moves beforehand. The valence-band top is the perfect cell's highest level, moved by r²SCAN's step from its k-point to the true top. The gap of 0.84 eV is HSE06's by our DFT code on r²SCAN's structure, plus the 0.01 eV by which relaxing widened it at the cell's k-point. These values leave out spin–orbit coupling, which narrows the ground state's gap by 0.14 eV.", "With r²SCAN+rVV10, VASP also relaxed the states that are stable or nearly so in a larger supercell, of 96 atoms whose images lie 14.1 Å apart, and corrected them likewise. That changed their energies by −0.03 eV at 0. HSE06 wasn't run in that cell, and its energies at those charges are given the same changes.", "The defect is neutral at every Fermi level, with no level found in the gap. No positive state was found to be stable in the gap (though the crossing (+1/0) lies only 0.48 eV inside the valence band). No negative state was found to be stable in the gap.", "Counting from the valence-band top, the study from r²SCAN+rVV10's energies, in HSE06's gap of 0.83 eV on r²SCAN's structure, has no level in the gap.", "At a charge of 0, it has 3 As at 2.74 Å, 1 Sb at 3.17 Å and 3 Ga at 3.26 to 3.29 Å, where Ga had 3 As at 2.47 Å and 1 Sb at 2.58 Å, and lies 1.0 Å off the site.", "The defect's own relaxation in HSE06 gained 0.09 eV at +2, 0.03 eV at +1, 0.04 eV at 0, 0.04 eV at −1 and 0.03 eV at −2.", "The remaining notes are on the crystal's structure and ground state.", "In r²SCAN+rVV10, a gap as narrow as this crystal's is often half the real one, or less."]}, "run_times": {"this_property": ["Our DFT code, r²SCAN single point, 2 runs (8 atoms): 6 s (54 k-points) and 8 s (256 k-points) on 4 vCPUs (AMD EPYC).", "Our DFT code, r²SCAN single point with band energies, 3 runs (8 atoms): from 4 s (5×5×5 k-mesh, bands at 4 k-points) to 14 s (128 k-points, bands at 48 k-points) on 4 vCPUs (AMD EPYC), summing to 25 s.", "Our DFT code, HSE06 single point with band energies (8 atoms, 5×5×5 k-mesh, bands at 1 k-point): 26 s on 16 vCPUs (AMD EPYC).", "Our DFT code, r²SCAN DFPT permittivity and Born charges with their ground state (8 atoms, 54 k-points): 3.7 min on 4 vCPUs (Intel Xeon Platinum 8259CL).", "Our DFT code, r²SCAN DFPT Γ-point phonons with their ground state (8 atoms, 54 k-points): 6.3 min on 4 vCPUs (AMD EPYC 9R45).", "pydefect, finite-size charge corrections, 24 runs: 2 to 3 s each on 4 vCPUs (AMD EPYC), summing to 57 s.", "Its runs, timed or not, include those on the perfect crystal, and the semilocal search for the defect's structures."]}}